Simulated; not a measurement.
{"title": "On HfF₄(100), one Hf atom takes 2 PEt₃", "sort": "ligand addition", "process": "A model of a step in thermal atomic layer etching. Materials and reagents are varied systematically, so this pair needn't be a known or workable etch.", "surface": "HfF₄(100). The reacting atom is one of the top Hf atoms, chosen for its low coordination. It starts with 6 F as neighbours, of which 1 F is terminal.", "notation": "Each energy is that of its equation's right side less the left, so it's negative where energy is released. What isn't in square brackets is a gas. PEt₃ is triethylphosphine.", "series": [{"series": "On fluorides and fluorinated surfaces, a metal atom takes 2 PEt₃", "what_changes": "the surface", "here": "HfF₄(100)"}, {"series": "On HfF₄(100), one Hf atom takes 2 of a neutral base", "what_changes": "the ligand", "here": "PEt₃"}, {"series": "On HfF₄(100), one Hf atom takes one PEt₃ after another", "what_changes": "their number", "here": 2}], "method": {"slab": "The slab was cut from the crystal, at r²SCAN+rVV10's lattice, as a stoichiometric and nonpolar one whose ending the learned potential PET-MAD chose. Both its sides were relaxed in r²SCAN+rVV10 before its lowest atoms were held. For this record DFT relaxed all but the 54 held atoms of the slab's 160 (Hf₃₂F₁₂₈), in a periodic cell of 12.51 by 12.51 Å at 104° (1.52 nm²) that is 32.5 Å high.", "dft": "Plane-wave PAW DFT in our DFT code, with a cutoff of 570 eV (around which the plane waves fade out), the Γ point alone, Gaussian smearing of 0.02 eV and a dipole correction. Each gas is one molecule in a box, at the same cutoff. Structures were converged on r²SCAN+rVV10's own forces, to 0.03 eV/Å unless a doubt says otherwise, by our optimiser, in which a learned potential only chooses the next point. Each energy is then a single point with a search for lower electronic states, magnetic ones included. The values in HSE06-D3(BJ), rev-vdW-DF2, RPBE and ωB97M-V are such single points on r²SCAN+rVV10's structures, and not those methods' own minima or saddles. RPBE has no dispersion term, so can put a state that dispersion binds, as it does a large adsorbed molecule, far too high.", "search": "Each changed surface was searched with the potential PET-MAD-S 1.6, learned from r²SCAN without spin, with D3(BJ) added, in 144 to 480 relaxations from random starts, short hot dynamics, ligands placed anew and hops of anions. Only forms in which every ligand is whole and bonded to the reacting atom, and no other metal atom has moved by over 1.6 Å, were counted. Those counts include a deeper search, from new starts and with more moves of anions, for the surface without its Hf atom and 4 F. The vacancy was also searched without the limit on moves, which gained 0.1 eV at most. Molecules' shapes and spins were searched with the learned potential OrbMol-v2. DFT relaxed the lowest one or few of each, and its own lowest is given. A lower form may exist.", "crystal": "The bulk crystal is HfF₄ in the space group C2/c, relaxed in r²SCAN+rVV10, with a 3×3×4 mesh of k-points."}, "known_errors": ["This sort of step hasn't been checked against measurements on surfaces.", "A search with twice the effort and another seed led DFT to a form of one of the changed surfaces over 0.1 eV lower in 11 of 46 repeated cases (by up to 1.33 eV). Those repeats were made without any deeper search. On halides, slabs with 1.5 to 2.1 times the atoms changed 12 cases' energies by 0.076 eV on average (2.1% of their mean size), and by at most 0.22. VASP, on the same structures and where it found the same total moments, changed 26 cases' energies by 0.035 eV on average (1.3% of their mean size), and by at most 0.18. A finer k-mesh changed 24 cases' energies by 0.007 eV on average (0.2% of their mean size), and by at most 0.08.", "With two or more ligands on the atom, one search alone can miss a far lower form. ", "Molecules and crystals passed our check of the changes between like cases, against measured or tabulated enthalpies, which include the vibrations that these energies lack. r²SCAN+rVV10's mean errors, with their shares of the enthalpies' mean size, were 0.17 eV (5%) for 19 sublimations of halides, 0.10 eV (9%) for 13 gaseous dimers and adducts, 0.31 eV (33%) for 9 gas reactions that each exchange two to four F for Cl (half of it from InF₃ alone) and 0.33 eV (35%) for 4 reactions that form gaseous acetylacetonates. In the first two groups its values mostly lie above the enthalpies. On r²SCAN+rVV10's structures the four shares were 4, 8, 50 and 52% in HSE06-D3(BJ); 11, 10, 39 and 46% in rev-vdW-DF2; 43, 42, 41 and 53% in RPBE; 4, 5, 35 and 24% in ωB97M-V.", "Energies are electronic ones, extrapolated to no smearing, with no zero-point, thermal or entropy terms and no spin–orbit coupling. They hold for this slab and coverage, and the slab's size wasn't varied for this case.", "These are differences between minima. No barrier was calculated, nor any decomposition of the ligands, and each gas is the one written molecule, though some would condense or form larger ones."], "values": [{"quantity": "energy for the atom to leave as its plain halide", "definition": "[the starting surface] → [the surface without its Hf atom and 4 F] + HfF₄", "eV": {"r²SCAN+rVV10": 3.65, "HSE06-D3(BJ)": 3.23, "rev-vdW-DF2": 2.69, "RPBE": 0.81, "ωB97M-V": 3.69}, "agreement": "The 4 methods with dispersion agree on the sign, and span 1.00 eV, or 27% of r²SCAN+rVV10's value. RPBE, without dispersion, has the same sign as r²SCAN+rVV10."}, {"quantity": "energy of the whole removal from this site", "definition": "[the starting surface] + 2 PEt₃ → [the surface without its Hf atom and 4 F] + HfF₄(PEt₃)₂", "eV": {"r²SCAN+rVV10": 1.69, "HSE06-D3(BJ)": 1.31, "rev-vdW-DF2": 1.03, "RPBE": 0.12, "ωB97M-V": 1.79}, "agreement": "The 4 methods with dispersion agree on the sign, and span 0.76 eV, or 45% of r²SCAN+rVV10's value. RPBE, without dispersion, has the same sign as r²SCAN+rVV10."}, {"quantity": "energy of the whole removal from the bulk crystal", "definition": "[one Hf atom's share of the bulk crystal] + 2 PEt₃ → HfF₄(PEt₃)₂", "eV": {"r²SCAN+rVV10": 0.77, "HSE06-D3(BJ)": 0.46, "rev-vdW-DF2": 0.32, "RPBE": -0.2, "ωB97M-V": 0.87}, "agreement": "The 4 methods with dispersion agree on the sign, and span 0.55 eV, or 71% of r²SCAN+rVV10's value. RPBE, without dispersion, has the opposite sign to r²SCAN+rVV10."}], "notes": ["In 144 relaxations, from the site as it was prepared, the potential found no minimum for the Hf atom with 2 PEt₃ on it, or for a state on the way to it. Most often a ligand was no longer bonded to the reacting atom. So the values that need it aren't given."], "states": {"about": "All of these are r²SCAN+rVV10's, unless a key names another method. An atom's number is its place in the cell, and a bonded neighbour is any atom within about 1.3 times the sum of the covalent radii. A slab's gap and edges are those of the whole thin slab at its k-points, surface states and underside included, so they aren't the material's own. Where a molecule has no bound empty level, its LUMO is a state of its box. The dipole is the whole cell's, and is positive where its positive end is on top. Numbers differ from state to state. Positions are those of the reacting atom, its ligands and their bonded neighbours, or of the atoms around a vacancy, with the vacuum along +z.", "each": [{"state": "the starting surface", "formula": "Hf₃₂F₁₂₈", "bonded_neighbours_Å": {"Hf30": "F148 1.87, F128 2.01, F134 2.02, F117 2.02, F139 2.04, F109 2.11"}, "bonds_that_tie_it_to_the_surface_Å": {"Hf30": [2.01, 2.02, 2.02, 2.04, 2.11]}, "bader_charges_e": {"Hf30": 2.91}, "gap_eV": {"r²SCAN+rVV10": 6.05, "HSE06-D3(BJ)": 7.61}, "band_edges_from_the_vacuum_eV": {"r²SCAN+rVV10": {"highest_filled": -10.83, "lowest_empty": -4.78}, "HSE06-D3(BJ)": {"highest_filled": -11.99, "lowest_empty": -4.38}}, "dipole_e_Å": 0.0, "positions_Å": "Hf30 4.20 6.51 17.83; F109 5.38 6.00 16.17; F117 4.10 4.52 18.15; F128 5.95 7.34 18.35; F134 3.69 8.34 17.14; F139 2.76 6.08 16.46; F148 3.32 6.80 19.46"}, {"state": "the surface with 1 PEt₃ on its Hf atom", "formula": "Hf₃₂PC₆H₁₅F₁₂₈", "other_starts_relaxed_by_dft_lie_higher_by_eV": [0.11, 0.22], "bonded_neighbours_Å": {"Hf30": "F148 1.90, F117 2.06, F134 2.07, F128 2.08, F139 2.11, F109 2.13, P161 2.73"}, "bonds_that_tie_it_to_the_surface_Å": {"Hf30": [2.06, 2.07, 2.08, 2.11, 2.13]}, "ligands'_bonds_to_metal_atoms_Å": ["PEt₃: P161–Hf30 2.73"], "rise_from_its_starting_place_Å": 0.08, "bader_charges_e": {"Hf30": 2.81, "P161": 1.59, "sum over the ligands": 0.29}, "gap_eV": {"r²SCAN+rVV10": 3.57, "HSE06-D3(BJ)": 4.57}, "dipole_e_Å": 1.08}, {"state": "PEt₃", "formula": "PC₆H₁₅", "other_starts_relaxed_by_dft_lie_higher_by_eV": [0.1], "bader_charges_e": {"P1": 1.51}}, {"state": "the surface without its Hf atom and 4 F", "formula": "Hf₃₁F₁₂₄", "other_starts_relaxed_by_dft_lie_higher_by_eV": [0.05, 0.13, 0.31], "bonded_neighbours_Å": {"F136": "Hf30 1.91", "F115": "Hf24 1.88", "Hf21": "F126 1.88, F138 1.89, F108 2.01, F109 2.11, F125 2.13, F112 2.14", "Hf24": "F115 1.88, F140 1.89, F141 2.03, F116 2.07, F121 2.11, F130 2.13", "Hf29": "F143 1.86, F129 2.03, F123 2.05, F128 2.06, F127 2.06, F137 2.08", "Hf22": "F52 2.02, F50 2.03, F112 2.04, F53 2.04, F45 2.08, F118 2.08, F111 2.09", "F126": "Hf21 1.88", "Hf25": "F139 1.88, F131 1.91, F122 2.13, F141 2.14, F117 2.15, F114 2.16, F108 2.20"}, "gap_eV": {"r²SCAN+rVV10": 5.8, "HSE06-D3(BJ)": 7.39}, "dipole_e_Å": -0.1, "positions_Å": "Hf21 -1.84 -3.47 17.81; Hf22 -2.16 -6.42 15.01; Hf24 2.93 2.53 17.92; Hf25 -0.41 0.39 17.89; Hf29 2.57 10.26 16.90; F115 2.97 4.06 19.01; F126 -1.27 -4.56 19.22; F136 2.88 6.15 16.21"}, {"state": "HfF₄(PEt₃)₂", "formula": "HfP₂C₁₂H₃₀F₄", "other_starts_relaxed_by_dft_lie_higher_by_eV": [0.05], "bonded_neighbours_Å": {"Hf1": "F4 1.92, F2 1.92, F3 1.96, F5 1.96, P6 2.84, P28 2.86"}, "bader_charges_e": {"Hf1": 2.71, "F2": -0.73, "F3": -0.76, "F4": -0.73, "F5": -0.76, "P6": 1.55, "P28": 1.55}, "homo_lumo_gap_eV": {"r²SCAN+rVV10": 5.02, "HSE06-D3(BJ)": 5.89}, "positions_Å": "Hf1 11.71 11.02 10.47; F2 13.28 10.90 11.56; F3 10.60 12.13 11.63; F4 12.17 12.33 9.14; F5 11.97 9.41 9.38; P6 10.83 9.04 12.31; C7 11.43 9.44 14.00; C8 10.74 10.66 14.60; C9 9.04 8.71 12.53; C10 8.64 7.76 13.66; C11 11.55 7.38 11.99; C12 13.07 7.41 11.83; H13 12.50 9.64 13.89; H14 11.33 8.56 14.64; H15 11.18 10.90 15.57; H16 10.83 11.53 13.95; H17 9.67 10.47 14.76; H18 8.56 9.68 12.66; H19 8.69 8.32 11.57; H20 9.08 6.77 13.52; H21 7.56 7.64 13.70; H22 8.97 8.13 14.63; H23 11.26 6.70 12.79; H24 11.09 7.02 11.07; H25 13.36 8.07 11.02; H26 13.56 7.77 12.74; H27 13.45 6.41 11.62; P28 9.25 10.95 9.01; C29 7.61 10.94 9.83; C30 7.40 12.13 10.76; C31 9.23 12.47 7.98; C32 8.00 12.70 7.12; C33 9.13 9.58 7.79; C34 9.06 8.21 8.46; H35 7.54 10.01 10.39; H36 6.83 10.90 9.05; H37 6.45 12.05 11.28; H38 8.21 12.20 11.49; H39 7.40 13.07 10.20; H40 9.39 13.30 8.67; H41 10.14 12.42 7.38; H42 7.83 11.89 6.41; H43 8.11 13.62 6.53; H44 7.09 12.82 7.72; H45 8.27 9.74 7.14; H46 10.04 9.65 7.18; H47 9.93 8.06 9.11; H48 8.15 8.10 9.05; H49 9.06 7.42 7.71"}, {"state": "HfF₄", "formula": "HfF₄", "bonded_neighbours_Å": {"Hf1": "F5 1.89, F2 1.89, F4 1.89, F3 1.89"}, "bader_charges_e": {"Hf1": 2.78, "F5": -0.69}}]}, "run_times": ["r²SCAN+rVV10 relaxation in our DFT code, with the learned potential PET-MAD choosing the steps, 12 runs (155 to 182 atoms): 59 to 411 s each on 16 vCPUs (AMD EPYC, Intel Xeon).", "r²SCAN+rVV10 single point in our DFT code, with a search for lower electronic states, 12 runs (155 to 182 atoms): 144 to 882 s each on 16 vCPUs (AMD EPYC, Intel Xeon).", "search for low forms with the learned potential PET-MAD and D3(BJ), 4 runs (155 to 182 atoms): 2,019 to 5,680 s each on 16 vCPUs (AMD EPYC, Intel Xeon).", "search for low forms with the learned potential PET-MAD and D3(BJ), 3 runs (155 to 160 atoms): 2,916 to 3,122 s each on 32 vCPUs (AMD EPYC).", "rev-vdW-DF2 single point in our DFT code, with a search for lower electronic states, 4 runs (155 to 182 atoms): 68 to 137 s each on 16 vCPUs (AMD EPYC, Intel Xeon).", "RPBE single point in our DFT code, with a search for lower electronic states, 4 runs (155 to 182 atoms): 55 to 223 s each on 16 vCPUs (AMD EPYC).", "HSE06-D3(BJ) single point in our DFT code, with a search for lower electronic states, 2 runs (155 to 160 atoms): 26 to 29 s each on one H200.", "ωB97M-V single point in our DFT code, with a search for lower electronic states, 2 runs (155 to 160 atoms): 72 to 75 s each on one H200.", "HSE06-D3(BJ) single point in our DFT code, with a search for lower electronic states (182 atoms): 2,307 s on 16 vCPUs (Intel Xeon).", "a run of our DFT code that needed more memory, 2 runs (49 to 182 atoms): 125 to 1,438 s each on 16 vCPUs (AMD EPYC).", "ωB97M-V single point in our DFT code, with a search for lower electronic states, 2 runs (155 to 182 atoms): 77 to 89 s each on one H100.", "search for a molecule's low forms with the learned potential OrbMol-v2, 3 runs (5 to 49 atoms): 16 to 174 s each on 8 vCPUs (AMD EPYC, Intel Xeon).", "r²SCAN+rVV10 relaxation of a molecule in our DFT code, with the learned potential OrbMol-v2 choosing the steps, 5 runs (5 to 49 atoms): 21 to 111 s each on 16 vCPUs (AMD EPYC).", "r²SCAN+rVV10 single point of a molecule in our DFT code, with a search for lower electronic states, 3 runs (5 to 22 atoms): 57 to 63 s each on 8 vCPUs (AMD EPYC).", "rev-vdW-DF2 single point of a molecule in our DFT code, with a search for lower electronic states, 2 runs (5 to 22 atoms): 22 to 40 s each on 8 vCPUs (AMD EPYC).", "RPBE single point of a molecule in our DFT code, with a search for lower electronic states, 2 runs (5 to 22 atoms): 11 to 18 s each on 8 vCPUs (AMD EPYC).", "HSE06-D3(BJ) single point of a molecule in our DFT code, with a search for lower electronic states, 2 runs (5 to 22 atoms): 11 to 15 s each on one H200.", "ωB97M-V single point of a molecule in our DFT code, with a search for lower electronic states (22 atoms): 21 s on one H200.", "HSE06-D3(BJ) single point in our DFT code, with a search for lower electronic states (155 atoms): 26 s on one H100.", "r²SCAN+rVV10 single point of a molecule in our DFT code, with a search for lower electronic states, 2 runs (49 atoms): 103 to 151 s each on 16 vCPUs (AMD EPYC, Intel Xeon).", "rev-vdW-DF2 single point of a molecule in our DFT code, with a search for lower electronic states (49 atoms): 103 s on 16 vCPUs (Intel Xeon).", "RPBE single point of a molecule in our DFT code, with a search for lower electronic states (49 atoms): 37 s on 16 vCPUs (AMD EPYC).", "HSE06-D3(BJ) single point of a molecule in our DFT code, with a search for lower electronic states (49 atoms): 298 s on 16 vCPUs (AMD EPYC).", "ωB97M-V single point of a molecule in our DFT code, with a search for lower electronic states (49 atoms): 533 s on 32 vCPUs (Intel Xeon).", "ωB97M-V single point of a molecule in our DFT code, with a search for lower electronic states (5 atoms): 17 s on one H100.", "r²SCAN+rVV10 single point of the bulk crystal in our DFT code, with a search for lower electronic states (30 atoms): 32 s on 16 vCPUs (AMD EPYC).", "rev-vdW-DF2 single point of the bulk crystal in our DFT code, with a search for lower electronic states (30 atoms): 13 s on 16 vCPUs (AMD EPYC).", "RPBE single point of the bulk crystal in our DFT code, with a search for lower electronic states (30 atoms): 12 s on 16 vCPUs (AMD EPYC).", "HSE06-D3(BJ) single point of the bulk crystal in our DFT code, with a search for lower electronic states (30 atoms): 26 s on one H200.", "ωB97M-V single point of the bulk crystal in our DFT code, with a search for lower electronic states (30 atoms): 43 s on one H200."]}